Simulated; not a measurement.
{"fragment": "Co(CO)3", "formula": "CoC3O3", "covered_by": "N*, 6 in the cell, or 5.4 a nm²", "face": "CoSi₂(111)", "about": "Part of a network of reactions for the thermal atomic layer deposition of CoSi2 on itself. The slab was cut from the crystal at rev-vdW-DF2's lattice (a = 5.349 Å), and is 10.7 Å thick, with its lowest 50% of atoms held and Si outermost. In rev-vdW-DF2 it had the lowest surface energy of 18 endings of 9 low-index faces that aren't polar, each in its smallest cell, at chemical potentials midway between those of the film's equilibria with its two neighbouring solids. In rev-vdW-DF2's tests of this slab with Cl, CO and an adatom, a finer k-mesh than the energies' moved an energy of adsorption by up to 0.02 eV (1.6%), a wider cell (where the site was the same) by 0.01 eV (1.2%), and more held layers by 0.09 eV (7.5%), where the percentages are of those energies' mean size.", "method": "Plane-wave PAW DFT in our DFT code. rev-vdW-DF2 made the structures and vibrations, from starts that learned potentials proposed, and r²SCAN+rVV10, optB88-vdW and RPBE are single points on those structures. optB88-vdW is close kin to rev-vdW-DF2, so their agreement shows little. RPBE has no dispersion, so it binds large fragments too weakly, to the slab and to each other. A star marks what is adsorbed. Energies are electronic, with no zero-point energy unless they say so. PET-MAD ran with D3 dispersion. The slab is Co36Si72, with its lowest 54 atoms held, in a cell of 1.12 nm² by 27.5 Å, with a dipole correction. Its k-mesh is 2×2 shifted for structures and 3×3 shifted for energies, which are extrapolated from a Gaussian smearing of 0.2 eV. Each energy had a search for lower electronic states. rev-vdW-DF2's also tested for a magnet, and the other methods have spin only where it found one. In a bond or a structure the slab's atoms are marked (s) and the layer's (l), and z is from the slab's highest atom under the layer alone. Atoms count as bonded within 1.22 times the sum of their covalent radii plus 0.1 Å, and hollows of different stacking aren't told apart. Wavenumbers are with the slab held still, so by the reduced mass the stretch of a bond to one of its atoms is too low, by up to about half where that atom is much the lighter. The layer is held still too, so the stretch of a heavy atom's bond to one of its light atoms can be several times too low. The layer's copies are spectators, and whatever the equation names is added to them. Every structure has that same count, which stay whole on the slab but are arranged anew, and its energy is taken against the layer alone, as its own search arranged it, which needn't be the lowest way. What is added can squeeze the spectators into the rest of a small cell, which can cost more than on a wide face at this coverage. Only a metal atom that is added, bare or in a complex, may bond to spectators, and not if one of its ligands is their like. Any other bond to one counts as another species, and so as another step. Whether such a layer would form, or last at a process's temperature, isn't tested here.", "the_layer_alone_in_rev-vdW-DF2": {"copies_by_their_bonds": {"N to 1 Co and 2 Si": 4, "N to 2 Co and 2 Si": 1, "N to 1 Co and 3 Si": 1}, "copies_under_a_slab_atom": 1, "it_rebuilds_the_face": "It moves atoms of the slab by up to about 1.5 Å."}, "known_errors": ["Against 9 binding energies of H, O and small molecules on Ru, Rh and Ir, derived from measurements, the mean absolute error was 0.33 eV (29% of the mean size) in rev-vdW-DF2, 0.49 (43%) in r²SCAN+rVV10, 0.33 (29%) in optB88-vdW and 0.29 (25%) in RPBE. In rev-vdW-DF2, all of them were too strong. RPBE's error is mostly that of NH₃ and two alkanes, which it binds too weakly or not at all. In rev-vdW-DF2, 7 differences between them of over 0.2 eV (0.61 on average) were 25% off, and 100% had the right sign. So rev-vdW-DF2 missed our pass mark (0.2 eV and 25%, with differences under 50% off and 85% right in sign). Trends between faces are barely tested. No measured case had a halogen, a precursor or a large ligand, or was on Mo or a compound.", "In all 26 whole reactions that were checked against tabulated enthalpies (of metal halides, carbonyls and RuO₄), all four methods put the way from the gaseous precursor to the film too far uphill, by a mean 1.6 to 1.9 eV a molecule (47% to 57% of the mean size). Their spread doesn't show this error, and how it's shared among the steps is unknown.", "That check is of clean faces. Among spectators only two values were checked, water's binding among O on Ru and CO's barrier to burning among O on Rh (with 0.44 of a layer, against the measured 0.5), and the mean absolute error was 0.18 eV (20% of the mean size) in rev-vdW-DF2, 0.33 (37%) in r²SCAN+rVV10, 0.18 (21%) in optB88-vdW and 0.27 (30%) in RPBE. These are too few for a pass.", "A lower arrangement may exist. A fragment that is no step's reactant has seldom had such a start.", "Of 161 random states and tops on covered faces, a search twice as long from another seed found one lower by over 0.1 eV for 29 (18%), by 1.12 eV at most, and only a higher one for 25. It found one for 1 of the 2 that had none.", "In 14 random cases with no spin in the narrower cells, VASP's r²SCAN+rVV10 gave the saddles' heights over their two ends within 0.008 eV of this program's on average (1.0% of their mean size), and 0.04 eV at worst."], "search": "The learned potential PET-MAD relaxed 121 starts, and then 96 changes to the lowest. Some were set aside, as it broke up (3 starts); one of the slab's atoms left its site (3 starts); it bonded to a spectator (1 start). Another learned potential relaxed the lowest again. DFT relaxed 5 of the proposed structures.", "reaction": "Co(solid) + 3 CH4(g) + 3 H2O(g) → Co(CO)3* + 9 H2(g)", "its_energy_eV": {"covered": {"rev-vdW-DF2": 3.81, "r²SCAN+rVV10": 4.67, "optB88-vdW": 3.48, "RPBE": 4.81, "range": "1.33 eV, 32% of their mean size (1.19 eV without RPBE)", "signs": "agree"}}, "in_rev-vdW-DF2": {"bonded": "Co to 1 Co and 3 Si", "bonds_to_the_slab_Å": {"Co1–Si(s)": [2.42, 2.49, 2.61], "Co1–Co(s)": [2.63]}, "own_bonds_Å": {"Co1–C2": 1.78, "C2–O3": 1.15, "Co1–C4": 1.79, "C4–O5": 1.15, "Co1–C6": 1.78, "C6–O7": 1.15}, "bader_charge_e": -0.21, "bader_charges_e": {"Co1": 0.28, "C2": 0.93, "O3": -1.11, "C4": 0.96, "O5": -1.1, "C6": 0.93, "O7": -1.1}, "work_function_eV": {"the_layer_alone": 5.1, "with_it": 5.15}, "wavenumbers_cm-1": "46 58 78 89 93 101 113 142 175 357 389 393 477 493 499 510 516 559 1994 2009 2046", "to_the_nearest_spectators_Å": ["C4–N(l) 3.01", "C6–N(l) 3.12", "O5–N(l) 3.31"], "structure_Å": "Co1 0.00 0.00 0.79; C2 1.37 0.98 1.37; O3 2.21 1.58 1.89; C4 -1.31 0.86 1.67; O5 -2.07 1.38 2.35; C6 0.21 -1.47 1.77; O7 0.35 -2.37 2.48; Co(s) -0.40 -0.25 -1.80; Si(s) -1.79 -1.20 -0.30; Si(s) 1.57 -1.04 -0.84; Si(s) -0.25 1.85 -1.03; N(l) -3.36 -0.51 -0.04; N(l) -1.76 -3.05 -0.07; N(l) -2.55 3.90 0.25"}, "notes": ["So that value says nothing of the layer's effect, and isn't given."], "doubts": ["Some of these results are doubtful; see the notes after them."], "notes_on_the_results": {"doubts": ["Co(CO)3*, with the layer, moves an atom of the slab by about 1.54 Å, so it doesn't simply lie on the face as that was cut.", "The layer itself may not last. In rev-vdW-DF2 a structure of it in which one of the slab's atoms left its site lay 0.71 eV lower, and was set aside."]}, "run_times": ["a search for a fragment's layers with the learned potential PET-MAD (126 atoms): 3,873 s on 16 vCPUs (AMD EPYC).", "anneals by molecular dynamics, and relaxations with a learned potential, and not DFT (114 atoms): 159 s on one shared H100.", "relaxations with a learned potential, and not DFT, 2 runs (114 to 121 atoms): 1 to 2 s each on one shared H100.", "rev-vdW-DF2 relaxation of a slab in our DFT code, 9 runs (114 to 121 atoms): 102 to 273 s each on 16 vCPUs (AMD EPYC, Intel Xeon).", "rev-vdW-DF2 single point on a slab in our DFT code, with a search for lower electronic states, 4 runs (114 to 121 atoms): 56 to 970 s each on 16 vCPUs (AMD EPYC, Intel Xeon).", "a search for a fragment's poses with the learned potential PET-MAD (115 atoms): 1,668 s on 16 vCPUs (AMD EPYC).", "a search for a fragment's poses among spectators with the learned potential PET-MAD (121 atoms): 1,580 s on 16 vCPUs (AMD EPYC).", "r²SCAN+rVV10 single point on a slab in our DFT code, with a search for lower electronic states, 2 runs (114 to 121 atoms): 145 to 209 s each on 16 vCPUs (AMD EPYC).", "optB88-vdW single point on a slab in our DFT code, with a search for lower electronic states, 2 runs (114 to 121 atoms): 48 to 130 s each on 16 vCPUs (AMD EPYC, Intel Xeon).", "RPBE single point on a slab in our DFT code, with a search for lower electronic states, 2 runs (114 to 121 atoms): 74 to 80 s each on 16 vCPUs (Intel Xeon).", "rev-vdW-DF2 force constants of an adsorbate by finite differences in our DFT code, 2 runs (121 atoms): 365 to 485 s each on 16 vCPUs (AMD EPYC, Intel Xeon)."]}